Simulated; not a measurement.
{"formula": "MgCr6P4", "space_group": "P-6m2", "property": "surface energy and work function", "of": {"face": "(1 0 -1 0)", "terminations": ["half a plane of Mg, with Cr at 0.62 Å beneath it as cut", "half a plane of Mg, with 2 Cr at 1.22 Å beneath it as cut"]}, "method": {"name": "r²SCAN on a slab", "program": "dft", "known_error": "In our r²SCAN tests on four faces of Fe and Ni, work functions were 0.25 to 1.0 eV too low, and Fe's mean surface energy matched measurement; other magnets' are untested."}, "notes": ["The slab was started in the crystal's magnetic order, and no other was tried at the face.", "The surface stress is rough: in our test on one face of a metal, it went from 0.8 to 1.9 N/m with the mesh and the thickness.", "The moments are sizes, for each element's outermost atoms, however deep those lie. Each is within a sphere whose radius is about 0.4 of its atom's shortest bond, so a change in that bond at the face changes the value by that alone.", "The cut leaves half of one plane on each side, and a face that ends in a whole plane can have very different values.", "The slab's two sides differ, so its energy and stress are their means, and any pair of numbers is in the order of the terminations.", "The slab is bare and stoichiometric. A learned potential (PET-OMat) chose its cut and starting positions, from which r²SCAN relaxed it, with its middle held. A reconstruction may have been missed, and no other thickness was tried.", "The remaining notes are on the crystal's structure and ground state.", "r²SCAN puts the magnetic metals Cr, Fe and Co too low in energy beside many of their compounds, so one that has been made can seem unstable, most of all where that element is among its competing phases.", "r²SCAN can give a metal moments that are too large, or that the real one lacks, and can choose the wrong order.", "r²SCAN's large moments on Cr made several metals' volumes over 5% too large in our tests."], "caution": "The crystal's structure or ground state is in some doubt; see the notes after the results.", "values": {"mean_surface_energy_J_per_m2": 1.44, "work_function_eV": [3.68, 3.84], "mean_tensile_surface_stress_averaged_over_directions_N_per_m": -0.5, "outer_atoms_move_out_from_slab_middle_A": [{"Mg": -0.36}, {"Mg": -0.13}], "moment_within_spheres_of_topmost_atoms_μB": [{"Cr": 2.94}, {"Cr": 3.17}], "their_moment_within_spheres_in_the_crystal_μB": [{"Cr": 2.66}, {"Cr": 2.16}]}, "structure": {"cell": {"a": 7.097, "c": 3.498}, "sites": [["Mg", "1a", 0, 0, 0], ["Cr", "3j", 0.5397, 0.4603, 0], ["Cr", "3k", 0.2052, 0.7948, 0.5], ["P", "1c", "1/3", "2/3", 0], ["P", "3k", 0.8244, 0.1756, 0.5]], "relaxed_in": "r²SCAN", "starting_structure": "a calculated one from the Open Quantum Materials Database", "slab": {"atoms": 44, "thickness_A": 12.4, "surface_cell": {"a": 7.0, "b": 7.06, "gamma": 90.0}}}, "ground_state": {"method": "r²SCAN", "program": "dft", "energy_above_hull_meV_per_atom": 14, "magnetic_order": "antiferromagnetic"}, "notes_on_the_results": {"notes": ["The cut breaks 16.2 Cr–Cr (2.88 Å), 12.1 Cr–P (2.35 to 2.57 Å) and 12.1 Mg–P (2.77 to 2.79 Å) bonds per nm², for the two new faces together.", "Another cut of this face gives 1.6 J/m², as the mean of its two sides.", "The remaining notes are on the crystal's structure and ground state.", "A non-collinear magnetic order, of which none was calculated, is likely to be lower.", "In its magnetic order, a distortion strains the crystal by up to 0.5% and shifts atoms by up to 0.08 Å, which is averaged out in the structure that is given."]}, "run_times": {"this_property": ["The learned potential PET-OMat, first guess at the structure, which DFT may not use (22 atoms): 11 s on 4 vCPUs (AMD EPYC).", "The learned potential PET-OMat, screening and relaxations of candidate slabs, 5 runs: from 37 s (at most 96 atoms, 1 face) to 4.7 min (at most 135 atoms, 3 faces) on 16 vCPUs, summing to 13 min.", "r²SCAN relaxation in a fixed cell, 4 runs (spin-polarised, cell with vacuum): from 4.1 min (22 atoms, 66 k-points, 6 steps) to 87 min (88 atoms, 18 k-points, 8 steps) on 16 vCPUs (AMD EPYC), summing to 2.1 h.", "r²SCAN single point, 7 runs (spin-polarised): from 1.9 min (22 atoms, 128 k-points, cell with vacuum) to 62 min (44 atoms, 384 k-points) on 16 vCPUs (AMD EPYC), summing to 95 min.", "r²SCAN single point (88 atoms, 40 k-points, spin-polarised, cell with vacuum): 11 min on 32 vCPUs (AMD EPYC).", "Together these used 69 vCPU-hours.", "These runs were for 4 cuts of its faces together."]}}